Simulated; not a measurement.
{"formula": "MnFeRuAs", "space_group": "F-43m", "property": "relaxed structure and formation energy", "method": {"name": "r²SCAN", "program": "dft", "known_error": "On magnetic metals in our tests, it missed measured formation enthalpies by 0.08 eV per atom and volumes by 2% on average. Its competing phases and elements may have used any of our builds. Put on one zero, their energies agreed within 0.13 meV per atom in nine of ten, but about one magnetic run in fifty ended in another state."}, "notes": ["A learned potential took the relaxation's first steps, and DFT finished it. No distortion of lower symmetry was looked for, except any that an order of spins or orbitals brings, so the crystal may be unstable against one.", "The hull is built from a list of measured and predicted phases of these elements, in the same method. Most of those were relaxed by a learned potential and then loosely by DFT, which in a few left the potential's cell as it was.", "In our tests the cohesive energies of 22 transition metals missed by 0.4 eV per atom on average, and a compound carries its elements' errors in proportion.", "The states at the Fermi level are averaged over about 0.1 eV.", "Our list of phases has no other structure of this formula, so none was compared.", "r²SCAN puts the magnetic metals Cr, Fe and Co too low in energy beside many of their compounds, so one that has been made can seem unstable, most of all where that element is among its competing phases. In our tests, the formation energies of CoSb, Co₂P, Zr₂Co, HfCo₂, FeGe, FeSi and Cr₃Si lay about 0.1 to 0.2 eV per atom above measured ones, but those of Pt's alloys with Cr or Fe (CrPt₃, FePt, FePt₃ and Fe₃Pt) lay about as far below.", "r²SCAN can give a metal moments that are too large, or that the real one lacks, and can choose the wrong order."], "caution": "Some of these results are doubtful; see the notes after them.", "values": {"formation_energy_eV_per_atom": -0.057, "energy_above_hull_meV_per_atom": 233, "cohesive_energy_eV_per_atom": 4.32, "band_gap_eV": 0.0, "states_at_fermi_level_per_eV_per_atom": 0.44, "unenhanced_sommerfeld_coefficient_mJ_per_K2_per_mol_of_atoms": 1.04, "density_g_per_cm3": 9.26, "volume_Å3_per_atom": 12.86, "magnetic_order": "antiferromagnetic", "kind_of_order_is_decided_in_this_method": true, "net_moment_μB_per_formula_unit": 0.0, "dimensions_of_bonding": 3, "is_polar": false, "nearest_neighbours_Å": {"Fe–As": 2.56, "Mn–Fe": 2.56, "Mn–Ru": 2.56}, "neighbours": {"Mn": "4 Ru at 2.56 Å, 4 Fe at 2.56 Å and 6 As at 2.95 Å", "Fe": "4 Mn at 2.56 Å, 4 As at 2.56 Å and 6 Ru at 2.95 Å [FeAs₄ tetrahedron]", "Ru": "4 Mn at 2.56 Å, 4 As at 2.56 Å and 6 Fe at 2.95 Å [RuAs₄ tetrahedron]", "As": "4 Fe at 2.56 Å, 4 Ru at 2.56 Å and 6 Mn at 2.95 Å"}, "lowest_mixture_of_other_formulas": [{"formula": "MnRuAs", "space_group": "P-62m", "share_of_atoms": 0.75, "formation_energy_eV_per_atom": -0.387, "structure_is_from": "the Materials Project"}, {"formula": "Fe", "share_of_atoms": 0.25}], "energy_above_that_mixture_meV_per_atom": 233}, "structure": {"cell": {"a": 5.904}, "sites": [["Mn", "4a", 0, 0, 0], ["Fe", "4c", 0.25, 0.25, 0.25], ["Ru", "4d", 0.75, 0.75, 0.75], ["As", "4b", 0.5, 0.5, 0.5]], "relaxed_in": "r²SCAN", "before_relaxation": {"source": "a calculated one from the Open Quantum Materials Database", "space_group": "F-43m", "cell": {"a": 5.88}, "sites": [["Mn", "4a", 0, 0, 0], ["Fe", "4c", 0.25, 0.25, 0.25], ["Ru", "4d", 0.75, 0.75, 0.75], ["As", "4b", 0.5, 0.5, 0.5]]}}, "notes_on_the_results": {"notes": ["Through its 6 As, Mn shares faces with 4 Fe and 4 Ru, edges with 12 Mn, and corners with 6 Mn (Mn–As–Mn 180°), 12 Fe and 12 Ru. Through its 4 As, Fe shares faces with 4 Mn, edges with 6 Ru, and corners with 12 Mn, 12 Fe (Fe–As–Fe 109°) and 4 Ru. Through its 4 As, Ru shares faces with 4 Mn, edges with 6 Fe, and corners with 12 Mn, 4 Fe and 12 Ru (Ru–As–Ru 109°).", "The formation energy is relative to antiferromagnetic δ-Mn (lower in r²SCAN than its usual form), ferromagnetic bcc Fe, hcp Ru and black As (not its usual form).", "In its magnetic order, a distortion strains the crystal by up to 1.5% and shifts atoms by up to 0.05 Å, which is averaged out in the structure that is given."]}, "run_times": {"relaxation_and_ground_state": ["The learned potential PET-OMat, first guess at the structure, which DFT may not use (4 atoms): 9 s on 4 vCPUs (AMD EPYC).", "r²SCAN single point, 13 runs (spin-polarised): from 7 s (4 atoms, 6×6×6 k-mesh) to 74 s (8 atoms, 864 k-points) on 4 vCPUs (Intel Xeon), summing to 6.5 min.", "r²SCAN single point, 3 runs (16 atoms, 256 k-points, spin-polarised, light settings): 15 to 36 s each on 16 vCPUs (Intel Xeon), summing to 71 s.", "r²SCAN relaxation (4 atoms, 9×9×9 k-mesh, spin-polarised, 6 steps): 14 s on 4 vCPUs (Intel Xeon).", "r²SCAN relaxation, 3 runs (spin-polarised): from 12 s (8 atoms, 392 k-points, 5 steps) to 21 s (8 atoms, 392 k-points, 6 steps) on 16 vCPUs (Intel Xeon), summing to 51 s.", "r²SCAN single point, 2 runs (4 atoms, spin-polarised, light settings): 16 s (9×9×9 k-mesh) and 21 s (1,024 k-points) on 4 vCPUs (Intel Xeon).", "r²SCAN single point with band energies (8 atoms, 864 k-points, bands at 213 k-points, spin-polarised): 28 s on 16 vCPUs (Intel Xeon).", "Together these used 70 vCPU-minutes."]}}